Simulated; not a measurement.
{"formula": "LaAgSi", "space_group": "P6_3mc", "property": "orbital make-up of the electronic states", "method": {"name": "r²SCAN, with Löwdin's projections of the states", "program": "our DFT code", "known_error": "In our tests on 61 crystals, our DFT code and VASP agreed within 0.05 eV on a centre and 1 point on a share nine times in ten, but another choice of orbitals often changes a share by 10 to 60% of itself, and typically moves a centre by 0.1 eV, or by 0.3 for an early metal's d and 0.7 for a metal's p."}, "notes": ["Our DFT code projects the states on free atoms' orbitals, made orthogonal by Löwdin's method, and our own script averages over energy, so counts and shares are approximate.", "A shell's centre is the mean energy of the middle 80% of its filled states, over all its element's atoms, and its marks are the means around their 10% and 90% points. Its count includes its share of the bonds, so a formally empty shell has one too.", "Energies are from the Fermi level, and states are counted down to −12 eV, or −17 for La 5d and Si 3p. A shell may have gaps between its marks, so its centre is a mean and needn't be a level. Weight in a distant band can pull a mark far out, and the centre too.", "Densities of states are of both spins, and are converged to about 5%, except beside narrow peaks and in dips. Those at the Fermi level are averaged over about 0.1 eV, so beside a steep edge they take in its tail.", "The rest of the states lies in shells that aren't named, such as most elements' outer s, or in no orbital, as between the atoms. Most metals' empty p shells aren't projected on, so their neighbours' counts and shares take in part of that weight.", "The d shell of La is wide enough to take in part of the neighbours' states, so its weight in the filled states and at the Fermi level can be too high.", "The f shell of La is empty in the free atom, so its count is mixed in from other states, and its weight in the filled states and at the Fermi level depends much on the projection."], "values": {"filled_shells": {"La 5d": {"electrons_per_atom": 2.0, "centre_eV": -2.57, "lower_mark_eV": -7.0, "upper_mark_eV": -0.8}, "La 4f": {"electrons_per_atom": 0.2, "centre_eV": -1.79, "lower_mark_eV": -5.7, "upper_mark_eV": -0.6}, "Ag 4d": {"electrons_per_atom": 9.7, "centre_eV": -5.56, "lower_mark_eV": -6.2, "upper_mark_eV": -4.7}, "Si 3p": {"electrons_per_atom": 3.3, "centre_eV": -2.07, "lower_mark_eV": -5.3, "upper_mark_eV": -0.8}}, "states_at_the_fermi_level_per_eV_per_atom": 0.15, "mean_states_per_eV_per_atom_in_ranges_from_the_fermi_level": {"−1.5 to 0 eV": 0.58, "−0.3 to 0 eV": 0.082, "0 to 0.3 eV": 0.73, "0 to 1.5 eV": 0.53}, "shares_at_the_fermi_level_percent": {"La 5d": 64, "Si 3p": 16, "Ag 4d": 7, "La 4f": 4, "the rest": 9}, "states_at_the_fermi_level_per_eV_per_atom_of_its_element": {"La 5d": 0.28, "La 4f": 0.019, "Ag 4d": 0.031, "Si 3p": 0.07}}, "structure": {"cell": {"a": 4.471, "c": 8.203}, "sites": [["La", "2a", 0, 0, 0], ["Ag", "2b", "1/3", "2/3", 0.2485], ["Si", "2b", "1/3", "2/3", 0.7554]], "relaxed_in": "r²SCAN", "starting_structure": "a calculated one from the Open Quantum Materials Database"}, "ground_state": {"method": "r²SCAN", "program": "our DFT code", "energy_above_hull_meV_per_atom": 0, "magnetic_order": "none"}, "notes_on_the_results": {"notes": ["Within 1.5 eV of the Fermi level the density of states, per eV and atom and averaged over about 0.1 eV, is highest (1.56) at −0.95 eV. It stays above half of that from −1.18 to −0.78 eV. Within 1.5 eV of the Fermi level it is lowest (0.073) at −0.20 eV."]}, "run_times": {"this_property": ["Our DFT code, r²SCAN single point with density of states (6 atoms, 405 k-points, 2,312-point k-mesh for the density of states): 31 s on 4 vCPUs (AMD EPYC)."]}}